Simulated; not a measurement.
{"formula": "La2RuGa", "space_group": "P2_1/m", "property": "Mössbauer parameters", "of": {"nucleus": "99Ru"}, "method": {"name": "r²SCAN", "program": "dft", "known_error": "In our tests its isomer shifts missed 11 measured ones by 0.06 mm/s on average, of a range of 1.9."}, "notes": ["The parameters are for atoms at rest. Velocities are for the γ ray of 89.4 keV. The coupling is eQVzz, for the excited level's tabulated quadrupole moment Q of +231 mb (Stone, IAEA, INDC(NDS)-0833, 2021).", "The isomer shift is against Ru metal, from the density at the nucleus by a straight line that is fitted to the measured shifts of 11 sites. Four of those are complex ions, which we calculated in salts of our own choice. We haven't compared this nucleus's calculated couplings with measured ones."], "structure": {"cell": {"a": 6.315, "b": 3.905, "c": 8.903, "beta": 110.62}, "sites": [["La", "2e", 0.2144, 0.25, 0.4074], ["La", "2e", 0.2273, 0.25, 0.9531], ["Ru", "2e", 0.6758, 0.25, 0.7858], ["Ga", "2e", 0.6244, 0.25, 0.2843]], "relaxed_in": "r²SCAN", "starting_structure": "a calculated one from the Alexandria database"}, "values": {"sites": {"Ru": {"isomer_shift_mm_per_s": -0.03, "quadrupole_coupling_mm_per_s": -0.68, "Vzz_1e21_V_per_m2": -8.84, "asymmetry": 0.73, "Vzz_axis": "at 48° to its shortest bond (to Ga)"}}}, "ground_state": {"method": "r²SCAN", "program": "dft", "energy_above_hull_meV_per_atom": 78, "magnetic_order": "none"}, "notes_on_the_results": {"notes": ["By Löwdin's projections, Ru's d orbitals hold 7.53 electrons, and dxy + dx²−y² − (dxz + dyz)/2 − dz² is +0.03, with z along the axis of Vzz. These counts move charge from anions to cations, so they compare only between sites with like neighbours, and to about 0.03 electron. A positive imbalance makes Vzz more positive, but uneven p orbitals, which aren't counted, often outweigh it."]}, "run_times": {"this_property": ["r²SCAN single point with electric field gradients, 2 runs (8 atoms): 9 s (960 k-points) and 58 s (1,936 k-points) on 16 vCPUs.", "r²SCAN single point (8 atoms, 432 k-points): 17 s on 16 vCPUs (Intel Xeon).", "Together these used 22 vCPU-minutes."]}}